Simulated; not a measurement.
{"formula": "Rb3K2TlF6", "space_group": "C2/m", "property": "band gap under pressure", "method": {"name": "r²SCAN, from cells of slightly less and more volume with the shape and atoms relaxed, at 0 K", "program": "dft", "known_error": "In our tests of r²SCAN on nine mostly stiff crystals without moments, the gap's dE/d ln V was on average 1.0 eV from the measured one and its dE/dP 7 meV per GPa, though a soft crystal's error per GPa can be many times that."}, "notes": ["The slopes leave out spin–orbit coupling, which can change them.", "The remaining notes are on the crystal's structure and ground state.", "Without spin–orbit coupling, the gap in r²SCAN of a halide of Tl or Pb is typically about 10% too narrow.", "With spin–orbit coupling a gap in r²SCAN is usually too narrow, so it needn't be nearer the real one than the gap without."], "caution": "Some of these results are doubtful; see the notes after them.", "structure": {"cell": {"a": 17.004, "b": 3.9, "c": 7.824, "beta": 103.3}, "sites": [["Rb", "2a", 0, 0, 0], ["Rb", "4i", 0.3344, 0, 0.6675], ["K", "4i", 0.3323, 0, 0.1647], ["Tl", "2c", 0, 0, 0.5], ["F", "4i", 0.1672, 0, 0.5942], ["F", "4i", 0.17, 0, 0.0758], ["F", "4i", 0.4953, 0, 0.2473]], "relaxed_in": "r²SCAN", "starting_structure": "a calculated one from the Alexandria database"}, "values": {"gap_slope_with_pressure_meV_per_GPa": -18.7, "gap_slope_with_log_volume_eV": 0.62, "least_direct_gap_slope_with_log_volume_eV": 1.08, "hydrostatic_bulk_modulus_GPa": 33.2}, "ground_state": {"method": "r²SCAN", "program": "dft", "energy_above_hull_meV_per_atom": 13, "band_gap_eV": 4.69, "band_gap_with_spin_orbit_eV": 4.39, "magnetic_order": "none"}, "notes_on_the_results": {"notes": ["With 2% less and more volume (steps of 0.02 in ln V), and the shape and atoms relaxed, the pressure changes by +0.70 and −0.63 GPa, which is a bulk modulus of 33.2 GPa. Each 1% of volume changes a by 0.33%, b by 0.34% and c by 0.32%, and the angles too.", "The r²SCAN gap changes by −14 meV when squeezed and by +11 meV when stretched, so dE/d ln V is 0.62 eV and dE/dP is −18.7 meV per GPa.", "The least direct gap changes by −22 meV when squeezed and by +21 meV when stretched, so its dE/d ln V is 1.08 eV and its dE/dP is −32.6 meV per GPa.", "A slope of under 1 eV in the volume is within the method's error, so even its sign is unsure."]}, "run_times": {"this_property": ["r²SCAN relaxation in a fixed cell, 7 runs (12 atoms, 160 k-points): from 6 s (1 step) to 18 s (3 steps) on 16 vCPUs, summing to 84 s.", "r²SCAN single point with band energies, 3 runs (12 atoms, 36 k-points): from 17 s (bands at 48 k-points) to 20 s (bands at 45 k-points) on 4 vCPUs (Intel Xeon), summing to 54 s.", "Together these used 26 vCPU-minutes."]}}